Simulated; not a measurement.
{"formula": "IrPtBi4", "space_group": "P2/m", "property": "electric field gradients and quadrupole couplings", "method": {"name": "r²SCAN+rVV10", "program": "dft", "known_error": "These runs use's own PAW data, which differ from the ground state's."}, "notes": ["Spin–orbit coupling is left out, which can move the gradients at and beside Ir, Pt and Bi. In our tests it moved some heavy elements' by next to nothing, and Bi's in Bi₂Se₃ by over half.", "We haven't compared a gradient at Pt with measurement, so the known error doesn't cover it."], "caution": "Some of these results are doubtful; see the notes after them.", "structure": {"cell": {"a": 5.779, "b": 3.953, "c": 6.794, "beta": 90.29}, "sites": [["Ir", "1a", 0, 0, 0], ["Pt", "1f", 0, 0.5, 0.5], ["Bi", "2m", 0.2699, 0, 0.6716], ["Bi", "2n", 0.2669, 0.5, 0.1615]], "relaxed_in": "r²SCAN+rVV10", "starting_structure": "a calculated one from the Alexandria database"}, "values": {"sites": {"Ir": {"Vzz_1e21_V_per_m2": -10.8, "asymmetry": 0.31, "isotope": "191Ir", "quadrupole_coupling_size_MHz": 213, "highest_NQR_line_MHz": 108}, "Pt": {"Vzz_1e21_V_per_m2": -10.5, "asymmetry": 0.43}, "Bi1": {"Vzz_1e21_V_per_m2": -24.1, "asymmetry": 0.43, "Vzz_axis": "at 16° to its shortest bond (to Ir)", "isotope": "209Bi", "quadrupole_coupling_size_MHz": 246, "highest_NQR_line_MHz": 40.3}, "Bi2": {"Vzz_1e21_V_per_m2": 25.0, "asymmetry": 0.53, "Vzz_axis": "at 79° to its shortest bond (to Ir)", "isotope": "209Bi", "quadrupole_coupling_size_MHz": 255, "highest_NQR_line_MHz": 41.5}}}, "ground_state": {"method": "r²SCAN+rVV10", "program": "dft", "energy_above_hull_meV_per_atom": 110, "magnetic_order": "none"}, "notes_on_the_results": {"notes": ["The gradients are for atoms at rest. Vzz is the tensor's principal value of largest size. A coupling is the size of eQVzz/h, for the isotope's tabulated quadrupole moment Q (Stone, IAEA, INDC(NDS)-0833, 2021, and for Bi arXiv:2503.19488). A site's number counts its element's sites in the structure's order.", "By Löwdin's projections in the DFT code, Bi1's p orbital along the axis of Vzz holds 1.07 electrons, and the two across it 1.01 each on average; Bi2's p orbital along the axis of Vzz holds 0.98 electrons, and the two across it 1.06 each on average. These counts move charge from anions to cations, so they compare only between sites with like neighbours, and to about 0.03 electron. In our tests an imbalance of under 0.2 electron followed the gradient poorly.", "The gradient at Pt is what is left of large parts that cancel.", "The gradient at Ir is less sure than the known error says.", "At Ir and Pt, a coarser mesh of k-points may change the gradient by up to a quarter, or by 0.04 × 10²¹ V/m² where it is small."]}, "run_times": {"this_property": ["r²SCAN+rVV10 single point with electric field gradients (6 atoms, 2,520 k-points): 22 s on 16 vCPUs (Intel Xeon).", "r²SCAN+rVV10 single point with electric field gradients on a coarser k-mesh as a check (6 atoms, 1,176 k-points): 99 s on 4 vCPUs (Intel Xeon).", "r²SCAN+rVV10 single point (6 atoms, 540 k-points): 11 s on 16 vCPUs (AMD EPYC).", "Together these used 15 vCPU-minutes."]}}